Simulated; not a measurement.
{"formula": "MgGeSe2", "space_group": "P-3m1", "property": "band gap", "method": {"name": "HSE06, without phonons or spin–orbit coupling, but for the values that name the coupling", "program": "dft", "known_error": "In our tests on 150 semiconductors to which it gave 1 to 4 eV, HSE06 missed the measured gap by 0.3 eV on average, and was up to about 1 eV too narrow in ionic ones."}, "values": {"band_gap_eV": 1.35, "gap_type": "direct", "valence_top_at": "A", "conduction_bottom_at": "A", "least_direct_gap_eV": 1.35, "band_gap_with_spin_orbit_eV": 1.33}, "structure": {"cell": {"a": 3.927, "c": 6.58}, "sites": [["Mg", "1a", 0, 0, 0], ["Ge", "1b", 0, 0, 0.5], ["Se", "2d", "1/3", "2/3", 0.238]], "relaxed_in": "r²SCAN", "starting_structure": "a calculated one from the Alexandria database"}, "ground_state": {"method": "r²SCAN", "program": "dft", "energy_above_hull_meV_per_atom": 142, "band_gap_eV": 1.13, "magnetic_order": "none"}, "notes_on_the_results": {"notes": ["The gap with spin–orbit coupling is HSE06's, less the 0.02 eV that the coupling takes from the gap in r²SCAN on this structure."]}, "run_times": {"this_property": ["HSE06 single point with band energies (4 atoms, 196 k-points, bands at 3 k-points): 22 s on 16 vCPUs (AMD EPYC).", "r²SCAN+SOC single point with band energies (4 atoms, 144 k-points, with a search for the band edges over many further k-points): 5 s on 16 vCPUs (AMD EPYC).", "Together these used 7.2 vCPU-minutes.", "Of these, the runs added for a study of the band edges with spin–orbit coupling (methods run: r²SCAN+SOC) used 80 vCPU-seconds.", "A calculation may also rest on runs that weren't added for it."]}}